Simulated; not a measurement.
{"formula": "Ba(OH)2·H2O", "space_group": "Pmc2_1", "property": "piezoelectric response", "method": {"name": "r²SCAN+rVV10, from the Berry phases and stresses of strained cells, the Born charges and the vibrations at Γ, at 0 K, with the response to a field in r²SCAN", "program": "dft", "known_error": "In our tests of r²SCAN on three crystals like wurtzite, d₃₃ was 2 to 20% from the measured one, and a soft crystal's coefficients, or those whose electrons' and atoms' parts largely cancel, can be much further off."}, "notes": ["The H nuclei's zero-point motion is left out, and can change the response greatly where a hydrogen bond is short or a group of atoms turns easily.", "The coefficients are the independent ones of one domain, in Voigt's notation, with x along a and y in the plane of a and b. e is for a held strain, and d for a free crystal. Both change sign in the inverted crystal.", "The remaining notes are on the crystal's structure and ground state.", "The gap in r²SCAN+rVV10 is typically 20 to 30% too narrow, by our tests."], "values": {"largest_longitudinal_e_C_per_m2": 0.25, "largest_longitudinal_d_pC_per_N": 11.2, "largest_shear_d_pC_per_N": 15.1, "size_of_hydrostatic_d_pC_per_N": 3.8, "largest_longitudinal_g_mV_m_per_N": 176, "largest_thickness_coupling_k2_percent": 2.3, "largest_shear_thickness_coupling_k2_percent": 3.7, "largest_clamped_film_e31f_C_per_m2": 0.29, "largest_harvesting_figure_GPa": 1.3, "e_C_per_m2": {"e15": -0.13, "e24": -0.19, "e31": -0.01, "e32": -0.04, "e33": 0.25}, "d_pC_per_N": {"d15": -5.9, "d24": -12.0, "d31": -2.6, "d32": -4.9, "d33": 11.2}, "elastic_constants_GPa": {"C11": 111, "C12": 36.6, "C13": 40.3, "C22": 57.3, "C23": 29.9, "C33": 44.8, "C44": 15.6, "C55": 21.3, "C66": 25.8}}, "structure": {"cell": {"a": 3.914, "b": 6.259, "c": 6.77}, "sites": [["Ba", "2a", 0, 0.1503, 0], ["O", "2a", 0, 0.2925, 0.3934], ["O", "2b", 0.5, 0.0613, 0.7176], ["O", "2b", 0.5, 0.4717, 0.0336], ["H", "2b", 0.5, 0.1916, 0.6407], ["H", "2b", 0.5, 0.4843, 0.1759], ["H", "4c", 0.2004, 0.3732, 0.448]], "relaxed_in": "r²SCAN+rVV10", "starting_structure": "a calculated one from the Materials Project"}, "ground_state": {"method": "r²SCAN+rVV10", "program": "dft", "energy_above_hull_meV_per_atom": 0, "magnetic_order": "none"}, "notes_on_the_results": {"notes": ["The longitudinal e is largest in size along c, at +0.25 C/m². Of that, −0.12 comes from the electrons with the atoms held, and +0.37 from the atoms' shifts, to which the vibration at 143 cm⁻¹ (72% O and 20% Ba, by kinetic energy) gives +0.25.", "A plate's most nearly longitudinal thickness vibration has a coupling k² of up to 2.3%, with the plate's normal along c. Along it, the static permittivity with the cell held is 6.9, and the stiffness against stretching is 45 GPa. A shear thickness vibration's k² is up to 3.7%, with the normal along (x, y, z) = (0.00, 0.48, 0.88). Its motion is along (x, y, z) = (0.00, 0.81, −0.58), with an e of 0.17 C/m² in size and a stiffness at zero field of 11.4 GPa. The static permittivity along that normal is 7.0.", "In a film that its substrate holds in the plane, the transverse coefficient e₃₁,f, which is the charge on its faces for a stretch in the plane, is up to 0.29 C/m² in size, with the film's normal along (x, y, z) = (0.00, 0.81, 0.58). With that normal, e₃₁,f is +0.29 C/m² for a stretch along (x, y, z) = (0.00, −0.58, 0.81), against +0.06 for one across that. Of the +0.29, 0.00 comes from the electrons with the atoms held, and +0.29 from the atoms' shifts, to which the vibration at 110 cm⁻¹ (72% O and 24% Ba, by kinetic energy) gives +0.22. The harvesting figure e₃₁,f²/ε is up to 1.3 GPa, with the normal along (x, y, z) = (0.00, 0.81, 0.58), where the film's relative permittivity is 7.4.", "In size, the largest longitudinal d is 11.2 pC/N, along c. The largest voltage coefficient g of a plate with electrodes on its faces, which is d over the free crystal's permittivity, both along its normal, is 176 mV m/N, along c. The largest shear coefficient of any cut is 15.1 pC/N in size, with the field along (x, y, z) = (0.00, 0.51, 0.86), and the shear in a plane that contains the field. The hydrostatic coefficient, which is the polarisation that an equal pressure on all sides gives, is 3.8 pC/N in size. For a field along the polar axis, in whichever sense gives the larger result, the least of the three principal strain coefficients is −4.9 pC/N."]}, "run_times": {"this_property": ["r²SCAN+rVV10 finite-difference Γ-point phonons with their ground state (16 atoms, 54 k-points): 59 s on 16 vCPUs (AMD EPYC).", "r²SCAN DFPT permittivity and Born charges with their ground state (16 atoms, 54 k-points, further k-points of its own for the field's response): 10 s on 16 vCPUs (AMD EPYC).", "r²SCAN+rVV10 single point with Berry-phase polarisation, 7 runs (16 atoms, 112 k-points): 12 to 16 s each on 4 vCPUs (AMD EPYC), summing to 1.7 min.", "Together these used 25 vCPU-minutes."]}}